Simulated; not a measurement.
{"what": "The passage of one Au atom through monolayer 1H-NbS₂ with one S vacancy in the upper face.", "series": ["Metals through monolayer 1H-NbS₂ with one S vacancy in the upper face (the metal changes)", "Au through openings in monolayer 1H-NbS₂ (the opening changes)", "Au through sheets with one chalcogen vacancy in the upper face (the sheet changes)"], "method": "Plane-wave PAW DFT in our DFT code, with a smooth cutoff about 420 eV, Gaussian smearing of 0.1 eV, a dipole correction and a search for lower electronic states at each minimum and top. Structures, and every value that names no other method, are from rev-vdW-DF2 on a shifted 2×2 k-mesh, at its own lattice constant. The values of r²SCAN+rVV10, RPBE are single points at those structures, and not their own minima or saddles. RPBE has no dispersion. In our tests r²SCAN+rVV10 made cells of this sheet magnetic with no guest, which is probably false and makes that method's values noisy. Each value under energies includes the change that rev-vdW-DF2 gave on a shifted 4×4 k-mesh. The periodic cell is neutral, with one guest, and the sheet free-standing, with no substrate, metal film or field. Energies are static, with no zero-point or thermal terms, and with collinear spin and no spin–orbit coupling.", "search": "The learned potential PET-MAD-S 1.6 proposed the structures: it dropped the atom on up to ten spots of each face (or of one, where they're alike) and put it at 16 random places in the sheet, all within 2.5 Å of the defect's middle, and relaxed 14 ways through, of which 2 had their minima relaxed in DFT. The minima and tops given here were then relaxed in rev-vdW-DF2, with every atom free and the cell fixed, the tops by a climbing elastic band. The atom was also dropped into the widest channel in rev-vdW-DF2 itself. The path is the lowest over all those hops, which may be joined through copies by symmetry. Hops that looked far lower than the highest weren't climbed. No path was tried on which the atom stays behind in place of one of the sheet's, so a lower route may exist.", "lab_check": "The barriers are unchecked, as we found no measured one for a metal's passage through a known opening. Against related measurements, mostly on supported sheets or bulk crystals, r²SCAN+rVV10 missed two of our marks. Taking a top under the free atom's energy plus 0.3 eV as passable, it gave 4 of 5 reported outcomes (3 of them inferred with DFT's help), but not the only one that was blocked, Au at bilayer silica. For K on graphene it gave a binding 46% (0.46 eV) stronger, and a height just over 7% lower, than those on graphite, against marks of 25% and 7%. It met our marks on 6 bond lengths in graphene's holes (1.2% off on average; 4 are EXAFS fits of N-doped carbon powders) and on adatoms' sites and magnetism (5 of 6 right, but not Co's site).", "known_errors": "The search can miss a lower path or minimum. A second one, with other random starts and twice the effort, moved 5 of 58 random cases' barriers by over 0.1 eV: one down by 0.4 eV (53%), and four up by 8 to 14%. Another learned potential led DFT to a barrier over 0.1 eV lower in 2 of 27 (by 4 to 5%), and to such a deeper minimum in 1 of 28 (by 7% of its binding). Cells about twice as large moved 10 barriers by 0.05 eV on average (1.5% of their mean, but 45% of the smallest), and their binding energies by up to 7%, though the cases that depend most on the k-mesh weren't among them. In 4 cases VASP, on the same structures, differed by up to 0.02 eV in the barrier (at most 8%) and up to 0.13 eV in the binding energy (29% of that one).", "definitions": "A minimum counts if the guest has pulled none of the sheet's atoms from its place and lies within 3.3 Å of the defect's axis, or else only where no other was found. A landing is the lowest such one that an atom dropped from that side relaxed into, which can lie within the sheet, or at which the proposed paths stopped at over 2.1 Å from the middle on that side, if the way from there has the same top. A barrier is the path's top over that landing, so it leaves out the energy to get away again afterwards. The binding energy is the free atom's and the empty sheet's, less that of the deepest minimum that counts, which needn't lie on the path. A height is over the sheet's middle plane, as that lies about the atom. The solid metal is fcc Au.", "empty_sheet": {"cell": "Nb16S31", "unstrained_lattice_constant_A": 3.332, "faces_are_alike": false, "widest_straight_channel_radius_to_the_nuclei_A": 1.91, "cell_moment_muB": {"rev-vdW-DF2": 0.0, "r²SCAN+rVV10": 0.02, "RPBE": 0.0}, "work_function_of_the_upper_face_eV": 6.08, "about": "This is the lowest form that was found from starts near the plain cut. One whose atoms have hopped to other sites could be lower.", "largest_move_as_the_opening_relaxed_A": 0.56}, "free_atom_moment_muB": {"rev-vdW-DF2": 1.0, "r²SCAN+rVV10": 1.0, "RPBE": 1.0}, "energies": {"barrier_from_above_eV": {"rev-vdW-DF2": 3.22, "r²SCAN+rVV10": 3.45, "RPBE": 3.09}, "barrier_from_below_eV": {"rev-vdW-DF2": 3.22, "r²SCAN+rVV10": 3.43, "RPBE": 3.09}, "binding_energy_eV": {"rev-vdW-DF2": 3.52, "r²SCAN+rVV10": 3.86, "RPBE": 2.54}, "top_over_the_free_atom_eV": {"rev-vdW-DF2": -0.3, "r²SCAN+rVV10": -0.4, "RPBE": 0.55}, "deepest_minimum_over_the_solid_metal_eV": {"rev-vdW-DF2": -0.15}, "top_over_the_solid_metal_eV": {"rev-vdW-DF2": 3.07}, "deepest_minimum_over_an_adatom_on_the_perfect_sheet_eV": {"rev-vdW-DF2": -1.51, "r²SCAN+rVV10": -1.98, "RPBE": -1.4}, "top_over_an_adatom_on_the_perfect_sheet_eV": {"rev-vdW-DF2": 1.71, "r²SCAN+rVV10": 1.47, "RPBE": 1.69}}, "agreement": {"barrier_from_above": "The 3 functionals span 0.36 eV (11% of rev-vdW-DF2's value), and agree on the sign.", "binding_energy": "The 3 functionals span 1.32 eV (37% of rev-vdW-DF2's value), and agree on the sign.", "top_over_the_free_atom": "The 3 functionals span 0.95 eV (317% of rev-vdW-DF2's value), and differ in sign."}, "rates": {"about": "log₁₀ of the passages a second of an atom at the upper landing, by Arrhenius's law with an assumed, and not calculated, attempt frequency of 10¹³ per second. It leaves out getting away on the far side, and the atom's leaving by easier ways.", "at_100_C": {"rev-vdW-DF2": -30.5, "r²SCAN+rVV10": -33.6, "RPBE": -28.7, "spread_in_decades": 4.9}, "at_400_C": {"rev-vdW-DF2": -11.1, "r²SCAN+rVV10": -12.8, "RPBE": -10.1, "spread_in_decades": 2.7}}, "landing_from_above": {"height_A": 1.77, "nearest_neighbours_A": {"Nb": [2.77, 2.77, 2.77]}, "guest_hirshfeld_moment_muB": 0.0, "guest_bader_charge_e": -0.36, "largest_move_of_a_sheet_atom_A": 0.43, "cell_moment_muB": {"rev-vdW-DF2": 0.0, "r²SCAN+rVV10": 5.01, "RPBE": 0.0}, "work_function_of_the_upper_face_eV": 6.01}, "landing_from_below": {"height_A": -1.85, "nearest_neighbours_A": {"Nb": [2.77, 2.77, 2.77]}, "guest_hirshfeld_moment_muB": 0.0, "guest_bader_charge_e": -0.36, "largest_move_of_a_sheet_atom_A": 2.36, "cell_moment_muB": {"rev-vdW-DF2": 0.0, "r²SCAN+rVV10": 0.85, "RPBE": 0.0}, "work_function_of_the_upper_face_eV": 6.17}, "top_of_the_path": {"height_A": 0.58, "nearest_neighbours_A": {"S": [2.35, 2.48], "Nb": [2.89, 2.96, 3.01]}, "guest_hirshfeld_moment_muB": 0.0, "guest_bader_charge_e": -0.12, "sheet_bonds_opened": ["Nb–S from 2.38 to 4.61 Å", "Nb–S from 2.42 to 4.16 Å", "Nb–S from 2.50 to 4.72 Å"], "sheet_bonds_made": ["Nb–S from 5.15 to 2.78 Å", "Nb–S from 3.96 to 2.40 Å"], "largest_move_of_a_sheet_atom_A": 2.24, "cell_moment_muB": {"rev-vdW-DF2": 0.0, "r²SCAN+rVV10": 1.59, "RPBE": 0.0}, "work_function_of_the_upper_face_eV": 5.76, "energy_of_bending_the_sheet_alone_eV": 3.09}, "path": {"about": "From above to below, in rev-vdW-DF2, without the finer mesh. Energies count from the landing from above, and the images' include the smearing's entropy.", "steps": [{"minimum_eV": 0.0, "height_A": 1.77, "nearest_neighbours_A": {"Nb": [2.77, 2.77, 2.77]}}, {"hop": "climbed", "top_eV": 3.26, "images_height_A": [1.77, 1.78, 1.62, 1.37, 0.92, 0.58, 0.01, -0.32], "images_eV": [0.01, 0.89, 2.33, 2.96, 3.09, 3.26, 3.07, 2.98], "images_cell_moment_muB": [0, 0, 0, 0, 0, 0, 0, 0]}, {"minimum_eV": 2.97, "height_A": -0.32, "nearest_neighbours_A": {"S": [2.32, 2.45], "Nb": [2.86, 2.89, 3.05]}}, {"hop": "climbed", "top_eV": 3.26, "images_height_A": [-0.32, -0.58, -1.12, -1.39, -1.69, -1.93, -1.57, -1.28], "images_eV": [2.98, 3.09, 3.25, 3.27, 3.14, 2.58, 2.54, 2.31], "images_cell_moment_muB": [0, 0, 0, 0, 0, 0, 0, 0]}, {"minimum_eV": 2.3, "height_A": -1.28, "nearest_neighbours_A": {"S": [2.35, 2.4], "Nb": [2.93, 2.95, 3.02]}}, {"hop": "climbed", "top_eV": 2.43, "images_height_A": [-1.28, -1.43, -1.61, -1.68, -1.76, -1.85], "images_eV": [2.31, 2.43, 2.09, 1.3, 0.23, 0.0], "images_cell_moment_muB": [0, 0, 0, 0, 0, 0]}, {"minimum_eV": 0.0, "height_A": -1.85, "nearest_neighbours_A": {"Nb": [2.77, 2.77, 2.77]}}], "crosses_this_far_from_the_axis_A": 1.3, "higher_paths_tops_eV": [3.88]}, "structures": {"about": "Cartesian positions in Å, from rev-vdW-DF2, of the guest and of 24 of the sheet's atoms about its way.", "cell": [[13.329, 0.0, 0.0], [-6.664, 11.543, 0.0], [0.0, 0.0, 17.0]], "empty": ["Nb -1.89 1.09 -0.05", "S 0.00 0.00 -1.00", "Nb -3.37 3.80 0.00", "S -1.65 2.89 1.57", "S -1.70 2.93 -1.62", "Nb 0.01 -2.19 -0.06", "S 1.67 -2.87 1.56", "S 1.69 -2.93 -1.63", "Nb 1.90 1.09 -0.06", "S 3.32 -0.01 1.56", "S 3.38 0.00 -1.63", "Nb 0.00 3.83 -0.02", "S 1.65 2.88 1.57", "S 1.69 2.93 -1.63", "Nb 3.33 -1.92 -0.03", "Nb 3.37 3.80 0.00", "Nb -4.98 1.02 0.00", "S -3.33 -0.01 1.57", "S -3.38 0.00 -1.62", "S -5.02 2.90 1.59", "Nb -1.61 -4.82 0.00", "Nb -3.31 -1.92 -0.02", "S -1.67 -2.87 1.57", "S -1.69 -2.93 -1.63"], "landing_from_above": ["Au 0.00 0.00 1.83", "Nb -1.76 1.02 -0.04", "S 0.00 -0.01 -1.43", "Nb -3.35 3.80 0.00", "S -1.65 2.88 1.57", "S -1.66 2.90 -1.59", "Nb 0.00 -2.05 -0.04", "S 1.67 -2.87 1.57", "S 1.68 -2.90 -1.59", "Nb 1.76 1.03 -0.04", "S 3.32 -0.01 1.57", "S 3.35 -0.01 -1.59", "Nb 0.00 3.85 -0.01", "S 1.65 2.88 1.57", "S 1.66 2.90 -1.59", "Nb 3.33 -1.92 -0.01", "Nb 3.35 3.81 0.00", "Nb -4.97 1.01 0.01", "S -3.32 -0.01 1.57", "S -3.35 -0.01 -1.59", "S -5.01 2.89 1.59", "Nb -1.62 -4.80 0.00", "Nb -3.33 -1.92 -0.01", "S -1.67 -2.87 1.57", "S -1.68 -2.90 -1.59"], "landing_from_below": ["Au 0.00 0.00 -1.90", "Nb -1.77 1.02 -0.03", "S -0.01 0.00 1.36", "Nb -3.35 3.80 -0.07", "S -1.67 2.91 1.53", "S -1.65 2.89 -1.63", "Nb 0.01 -2.04 -0.03", "S 1.68 -2.89 1.52", "S 1.67 -2.87 -1.64", "Nb 1.77 1.01 -0.03", "S 3.34 -0.01 1.52", "S 3.32 -0.01 -1.64", "Nb 0.00 3.85 -0.06", "S 1.66 2.90 1.52", "S 1.65 2.88 -1.64", "Nb 3.34 -1.93 -0.06", "Nb 3.36 3.80 -0.08", "Nb -4.97 1.00 -0.07", "S -3.35 -0.01 1.53", "S -3.33 -0.01 -1.63", "S -5.02 2.90 1.51", "Nb -1.61 -4.81 -0.08", "Nb -3.33 -1.93 -0.06", "S -1.68 -2.89 1.52", "S -1.67 -2.87 -1.64"], "top_of_the_path": ["Au -0.92 0.40 0.91", "Nb -2.68 2.64 1.37", "S 0.05 -0.05 -1.18", "Nb -3.82 4.00 -0.86", "S -0.87 3.04 2.70", "S -1.75 2.81 -0.83", "Nb 0.05 -2.19 -0.13", "S 1.70 -2.98 1.50", "S 1.70 -2.97 -1.71", "Nb 1.89 0.95 -0.02", "S 3.38 -0.12 1.55", "S 3.34 -0.07 -1.64", "Nb 0.11 3.85 0.47", "S 1.92 2.77 1.70", "S 1.56 2.90 -1.40", "Nb 3.37 -2.02 -0.06", "Nb 3.38 3.84 0.01", "Nb -5.06 0.82 -0.28", "S -3.29 0.27 1.65", "S -3.36 -0.08 -1.70", "S -5.06 2.88 1.15", "Nb -1.62 -4.89 -0.07", "Nb -3.35 -1.88 -0.10", "S -1.65 -2.88 1.47", "S -1.69 -2.93 -1.65"]}, "run_times": ["relaxation with rev-vdW-DF2 in our DFT code (3 atoms): 11 s on 8 vCPUs (AMD EPYC).", "starting structures, relaxed by the learned potential PET-MAD-S 1.6 (47 atoms): 49 s on 4 vCPUs (AMD EPYC).", "rev-vdW-DF2 relaxations in our DFT code, with searches for lower electronic states, 25 runs (47 to 48 atoms): 53 to 184 s each on 16 vCPUs (AMD EPYC).", "a search for resting places and paths, by the learned potential PET-MAD-S 1.6 (48 atoms): 975 s on 8 vCPUs (AMD EPYC).", "rev-vdW-DF2 climbing elastic band in our DFT code, with a search for lower electronic states at its top, 6 runs (48 atoms): 266 to 498 s each on 16 vCPUs (AMD EPYC, Intel Xeon).", "single points in our DFT code, with searches for lower electronic states, by rev-vdW-DF2, r²SCAN+rVV10, RPBE, 5 runs (1 to 48 atoms): 34 to 3,319 s each on 16 vCPUs (AMD EPYC, Intel Xeon).", "single points in our DFT code, with searches for lower electronic states, by rev-vdW-DF2 (47 atoms): 89 s on 16 vCPUs (Intel Xeon).", "rev-vdW-DF2 relaxation of the solid metal in our DFT code (1 atoms): 13 s on 8 vCPUs (AMD EPYC)."]}